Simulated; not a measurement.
{"formula": "Fe7Co", "space_group": "Im-3m", "property": "electric field gradients and quadrupole couplings", "method": {"name": "r²SCAN", "program": "dft", "known_error": "In our tests on 74 crystals, none a known magnet or with a U, 83 quadrupole couplings lay typically 10% from the measured ones, but small ones can be far off, and in four salts with nearly degenerate d orbitals Fe's Mössbauer splittings were mostly 1.6 to 3 times too large."}, "notes": ["The gradients are for atoms at rest. Vzz is the tensor's principal value of largest size. A site's number counts its element's sites in the structure's order.", "The gradients are those of the magnetic state, whose order, uneven filling of the orbitals or slight distortion can give a site a gradient or an asymmetry that the structure's symmetry forbids. Where it makes a site's atoms differ, the largest is given.", "The remaining notes are on the crystal's structure and ground state.", "r²SCAN puts the magnetic metals Cr, Fe and Co too low in energy beside many of their compounds, so one that has been made can seem unstable, most of all where that element is among its competing phases.", "r²SCAN can give a metal moments that are too large, or that the real one lacks, and can choose the wrong order."], "structure": {"cell": {"a": 5.694}, "sites": [["Fe", "6b", 0, 0.5, 0.5], ["Fe", "8c", 0.25, 0.25, 0.25], ["Co", "2a", 0, 0, 0]], "relaxed_in": "r²SCAN", "starting_structure": "a calculated one from the Materials Project"}, "values": {"sites": {"Fe1": {"Vzz_1e21_V_per_m2": 0.96, "asymmetry": 0.0, "Vzz_axis": "along ⟨100⟩"}, "Fe2": {"Vzz_1e21_V_per_m2": 1.63, "asymmetry": 0.0, "Vzz_axis": "along ⟨111⟩ (towards a neighbouring Co)"}, "Co": {"Vzz_1e21_V_per_m2": 0.0}}}, "ground_state": {"method": "r²SCAN", "program": "dft", "energy_above_hull_meV_per_atom": 8, "magnetic_order": "ferromagnetic"}, "notes_on_the_results": {"notes": ["By Löwdin's projections, Fe1's d orbitals hold 6.80 electrons, and dxy + dx²−y² − (dxz + dyz)/2 − dz² is 0.00, with z along the axis of Vzz; Fe2's d orbitals hold 6.76 electrons, and dxy + dx²−y² − (dxz + dyz)/2 − dz² is +0.08, with z along the axis of Vzz. These counts move charge from anions to cations, so they compare only between sites with like neighbours, and to about 0.03 electron. A positive imbalance makes Vzz more positive, but uneven p orbitals, which aren't counted, often outweigh it."]}, "run_times": {"this_property": ["r²SCAN single point with electric field gradients (8 atoms, 17×17×17 k-mesh, spin-polarised): 22 s on 16 vCPUs (AMD EPYC).", "r²SCAN single point with electric field gradients (8 atoms, 13×13×13 k-mesh, spin-polarised): 40 s on 4 vCPUs (AMD EPYC).", "r²SCAN single point (8 atoms, 10×10×10 k-mesh, spin-polarised): 23 s on 4 vCPUs (AMD EPYC).", "Together these used 10 vCPU-minutes."]}}